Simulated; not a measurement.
{"formula": "Li2CaTa2O7", "space_group": "Cmcm", "property": "infrared spectrum", "method": {"name": "r²SCAN, from the harmonic vibrations at Γ and the Born charges", "program": "dft", "known_error": "In our tests of r²SCAN on 200 measured infrared and Raman lines of 41 crystals, half of the frequencies were within 1.6% and nine in ten within 7%, soft ones worst, but no intensity was compared with a measurement."}, "notes": ["By symmetry, the optical modes are 9Ag + 12B1g + 8B2g + 7B3g, seen in Raman spectra alone; 9B1u + 11B2u + 8B3u, seen in infrared spectra alone; and 5Au, seen in neither.", "Only a few kinds of bond are examined in naming a mode's motion, so it may also stretch others.", "The lines are at their harmonic, transverse frequencies, and a negative one is imaginary. Stability away from Γ wasn't calculated. Intensities are areas, averaged over directions and for a mole of the formula as it's written. A relative one has the largest as 100, and is null where symmetry forbids the line. Brackets give the direction of the field that is absorbed. Only the main shares of the kinetic energy are given.", "The values leave out spin–orbit coupling.", "The remaining notes are on the crystal's structure and ground state.", "A real form can lie above another if it is made at high pressure or temperature. DFT can also misrank two forms, as r²SCAN puts rutile above anatase, and hcp Co above bcc.", "In a wide-gap oxide of Ti, V, Nb, Ta, Mo or W, the gap in r²SCAN is typically 0 to 15% below the measured edge of absorption, by our tests."], "caution": "Some of these results are doubtful; see the notes after them.", "values": {"infrared_active_lines": 28, "strongest_line_cm-1": null, "as_calculated_for_the_unstable_structure": {"strongest_line_cm-1": 581, "its_intensity_km_per_mol": 1843, "total_intensity_km_per_mol": 15686, "highest_polar_longitudinal_frequency_cm-1": 932, "lines": [{"frequency_cm-1": -99, "symmetry": "B1u (∥ c)", "relative_intensity": 27, "raman_active": false, "kinetic_energy": "O 74%, Ca 25%"}, {"frequency_cm-1": -39, "symmetry": "B2g", "relative_intensity": null, "raman_active": true, "kinetic_energy": "O 92%"}, {"frequency_cm-1": 71, "symmetry": "B1g", "relative_intensity": null, "raman_active": true, "kinetic_energy": "Ta 91%"}, {"frequency_cm-1": 74, "symmetry": "B2g", "relative_intensity": null, "raman_active": true, "kinetic_energy": "Ta 90%"}, {"frequency_cm-1": 81, "symmetry": "B3g", "relative_intensity": null, "raman_active": true, "kinetic_energy": "O 56%, Ca 44%"}, {"frequency_cm-1": 101, "symmetry": "B1u (∥ c)", "relative_intensity": 49, "raman_active": false, "kinetic_energy": "O 52%, Li 43%", "motion": "stretches Li–O"}, {"frequency_cm-1": 114, "symmetry": "B1g", "relative_intensity": null, "raman_active": true, "kinetic_energy": "Ta 85%"}, {"frequency_cm-1": 137, "symmetry": "B1u (∥ c)", "relative_intensity": 8, "raman_active": false, "kinetic_energy": "Li 49%, O 32%, Ca 18%", "motion": "stretches Li–O"}, {"frequency_cm-1": 139, "symmetry": "B1g", "relative_intensity": null, "raman_active": true, "kinetic_energy": "Ca 68%, O 19%"}, {"frequency_cm-1": 143, "symmetry": "B2u (∥ b)", "relative_intensity": 78, "raman_active": false, "kinetic_energy": "Ta 53%, O 39%"}, {"frequency_cm-1": 145, "symmetry": "Ag", "relative_intensity": null, "raman_active": true, "kinetic_energy": "Ta 77%, O 23%"}, {"frequency_cm-1": 147, "symmetry": "B3g", "relative_intensity": null, "raman_active": true, "kinetic_energy": "O 41%, Ca 35%, Ta 25%"}, {"frequency_cm-1": 158, "symmetry": "B1u (∥ c)", "relative_intensity": 30, "raman_active": false, "kinetic_energy": "Ca 34%, O 28%, Ta 26%"}, {"frequency_cm-1": 167, "symmetry": "Ag", "relative_intensity": null, "raman_active": true, "kinetic_energy": "Ca 46%, Ta 35%, O 18%"}, {"frequency_cm-1": 178, "symmetry": "B2g", "relative_intensity": null, "raman_active": true, "kinetic_energy": "Li 73%, O 27%", "motion": "stretches Li–O"}, {"frequency_cm-1": 179, "symmetry": "Ag", "relative_intensity": null, "raman_active": true, "kinetic_energy": "O 74%, Ta 24%"}, {"frequency_cm-1": 180, "symmetry": "B2u (∥ b)", "relative_intensity": 6, "raman_active": false, "kinetic_energy": "Ta 45%, Li 34%, O 22%"}, {"frequency_cm-1": 191, "symmetry": "Au", "relative_intensity": null, "raman_active": false, "kinetic_energy": "O 58%, Ta 37%"}, {"frequency_cm-1": 194, "symmetry": "B3u (∥ a)", "relative_intensity": 0, "raman_active": false, "kinetic_energy": "Ca 72%, Ta 18%"}, {"frequency_cm-1": 203, "symmetry": "B2u (∥ b)", "relative_intensity": 9, "raman_active": false, "kinetic_energy": "Ca 77%"}, {"frequency_cm-1": 205, "symmetry": "B2g", "relative_intensity": null, "raman_active": true, "kinetic_energy": "O 96%"}, {"frequency_cm-1": 219, "symmetry": "B1u (∥ c)", "relative_intensity": 42, "raman_active": false, "kinetic_energy": "O 84%"}, {"frequency_cm-1": 222, "symmetry": "B2u (∥ b)", "relative_intensity": 1, "raman_active": false, "kinetic_energy": "O 74%, Li 23%", "motion": "stretches Li–O"}, {"frequency_cm-1": 225, "symmetry": "B1g", "relative_intensity": null, "raman_active": true, "kinetic_energy": "O 70%, Ca 25%"}, {"frequency_cm-1": 240, "symmetry": "B3u (∥ a)", "relative_intensity": 6, "raman_active": false, "kinetic_energy": "Ta 63%, O 21%, Ca 16%"}, {"frequency_cm-1": 248, "symmetry": "B3g", "relative_intensity": null, "raman_active": true, "kinetic_energy": "Ta 55%, O 33%"}, {"frequency_cm-1": 248, "symmetry": "B2u (∥ b)", "relative_intensity": 59, "raman_active": false, "kinetic_energy": "O 42%, Li 39%, Ta 19%"}, {"frequency_cm-1": 258, "symmetry": "Au", "relative_intensity": null, "raman_active": false, "kinetic_energy": "O 60%, Ta 39%"}, {"frequency_cm-1": 259, "symmetry": "B1u (∥ c)", "relative_intensity": 9, "raman_active": false, "kinetic_energy": "O 80%"}, {"frequency_cm-1": 261, "symmetry": "B1g", "relative_intensity": null, "raman_active": true, "kinetic_energy": "O 66%, Li 32%", "motion": "stretches Li–O"}, {"frequency_cm-1": 261, "symmetry": "B3u (∥ a)", "relative_intensity": 56, "raman_active": false, "kinetic_energy": "O 81%", "motion": "stretches Li–O"}, {"frequency_cm-1": 297, "symmetry": "Ag", "relative_intensity": null, "raman_active": true, "kinetic_energy": "Ca 52%, Ta 27%"}, {"frequency_cm-1": 305, "symmetry": "Au", "relative_intensity": null, "raman_active": false, "kinetic_energy": "O 82%"}, {"frequency_cm-1": 311, "symmetry": "B3u (∥ a)", "relative_intensity": 67, "raman_active": false, "kinetic_energy": "O 57%, Ta 23%, Li 19%"}, {"frequency_cm-1": 325, "symmetry": "B3g", "relative_intensity": null, "raman_active": true, "kinetic_energy": "Li 73%, O 20%", "motion": "stretches Li–O"}, {"frequency_cm-1": 334, "symmetry": "Ag", "relative_intensity": null, "raman_active": true, "kinetic_energy": "O 83%", "motion": "stretches Li–O"}, {"frequency_cm-1": 337, "symmetry": "B3g", "relative_intensity": null, "raman_active": true, "kinetic_energy": "O 95%"}, {"frequency_cm-1": 356, "symmetry": "B2g", "relative_intensity": null, "raman_active": true, "kinetic_energy": "O 67%, Li 32%"}, {"frequency_cm-1": 363, "symmetry": "B2u (∥ b)", "relative_intensity": 39, "raman_active": false, "kinetic_energy": "O 89%"}, {"frequency_cm-1": 375, "symmetry": "Au", "relative_intensity": null, "raman_active": false, "kinetic_energy": "Li 51%, O 45%", "motion": "stretches Li–O"}, {"frequency_cm-1": 385, "symmetry": "Au", "relative_intensity": null, "raman_active": false, "kinetic_energy": "O 55%, Li 39%"}, {"frequency_cm-1": 391, "symmetry": "B1g", "relative_intensity": null, "raman_active": true, "kinetic_energy": "Li 65%, O 35%"}, {"frequency_cm-1": 392, "symmetry": "Ag", "relative_intensity": null, "raman_active": true, "kinetic_energy": "Li 75%", "motion": "stretches Li–O"}, {"frequency_cm-1": 410, "symmetry": "B3u (∥ a)", "relative_intensity": 0, "raman_active": false, "kinetic_energy": "O 97%"}, {"frequency_cm-1": 413, "symmetry": "B3g", "relative_intensity": null, "raman_active": true, "kinetic_energy": "O 59%, Li 22%", "motion": "stretches Li–O"}, {"frequency_cm-1": 430, "symmetry": "B1u (∥ c)", "relative_intensity": 31, "raman_active": false, "kinetic_energy": "Li 71%, O 29%", "motion": "stretches Li–O"}, {"frequency_cm-1": 433, "symmetry": "B1g", "relative_intensity": null, "raman_active": true, "kinetic_energy": "O 95%"}, {"frequency_cm-1": 437, "symmetry": "B2g", "relative_intensity": null, "raman_active": true, "kinetic_energy": "Li 90%", "motion": "stretches Li–O"}, {"frequency_cm-1": 457, "symmetry": "Ag", "relative_intensity": null, "raman_active": true, "kinetic_energy": "O 88%"}, {"frequency_cm-1": 457, "symmetry": "B2u (∥ b)", "relative_intensity": 0, "raman_active": false, "kinetic_energy": "O 99%"}, {"frequency_cm-1": 458, "symmetry": "B3g", "relative_intensity": null, "raman_active": true, "kinetic_energy": "O 96%"}, {"frequency_cm-1": 469, "symmetry": "B3u (∥ a)", "relative_intensity": 1, "raman_active": false, "kinetic_energy": "Li 66%, O 21%"}, {"frequency_cm-1": 474, "symmetry": "Ag", "relative_intensity": null, "raman_active": true, "kinetic_energy": "O 97%"}, {"frequency_cm-1": 498, "symmetry": "B1g", "relative_intensity": null, "raman_active": true, "kinetic_energy": "O 69%, Li 31%", "motion": "stretches Ta–O and Li–O"}, {"frequency_cm-1": 512, "symmetry": "B2u (∥ b)", "relative_intensity": 13, "raman_active": false, "kinetic_energy": "Li 84%, O 15%", "motion": "stretches Li–O"}, {"frequency_cm-1": 523, "symmetry": "B1g", "relative_intensity": null, "raman_active": true, "kinetic_energy": "Li 54%, O 45%", "motion": "stretches Ta–O and Li–O"}, {"frequency_cm-1": 567, "symmetry": "B2g", "relative_intensity": null, "raman_active": true, "kinetic_energy": "O 99%", "motion": "stretches Ta–O"}, {"frequency_cm-1": 580, "symmetry": "B3u (∥ a)", "relative_intensity": 84, "raman_active": false, "kinetic_energy": "O 98%", "motion": "stretches Ta–O"}, {"frequency_cm-1": 581, "symmetry": "B1u (∥ c)", "relative_intensity": 100, "raman_active": false, "kinetic_energy": "O 99%", "motion": "stretches Ta–O"}, {"frequency_cm-1": 599, "symmetry": "B1g", "relative_intensity": null, "raman_active": true, "kinetic_energy": "O 99%", "motion": "stretches Ta–O"}, {"frequency_cm-1": 616, "symmetry": "B2u (∥ b)", "relative_intensity": 95, "raman_active": false, "kinetic_energy": "O 98%", "motion": "stretches Ta–O"}, {"frequency_cm-1": 646, "symmetry": "B2g", "relative_intensity": null, "raman_active": true, "kinetic_energy": "O 100%", "motion": "stretches Ta–O"}, {"frequency_cm-1": 649, "symmetry": "B1u (∥ c)", "relative_intensity": 17, "raman_active": false, "kinetic_energy": "O 100%", "motion": "stretches Ta–O"}, {"frequency_cm-1": 715, "symmetry": "B1g", "relative_intensity": null, "raman_active": true, "kinetic_energy": "O 89%", "motion": "stretches Ta–O"}, {"frequency_cm-1": 723, "symmetry": "B2u (∥ b)", "relative_intensity": 4, "raman_active": false, "kinetic_energy": "O 88%", "motion": "stretches Ta–O"}, {"frequency_cm-1": 808, "symmetry": "B3u (∥ a)", "relative_intensity": 17, "raman_active": false, "kinetic_energy": "O 94%", "motion": "stretches Ta–O"}, {"frequency_cm-1": 808, "symmetry": "Ag", "relative_intensity": null, "raman_active": true, "kinetic_energy": "O 93%", "motion": "stretches Ta–O"}, {"frequency_cm-1": 927, "symmetry": "B2u (∥ b)", "relative_intensity": 2, "raman_active": false, "kinetic_energy": "O 99%", "motion": "stretches Ta–O"}, {"frequency_cm-1": 929, "symmetry": "B1g", "relative_intensity": null, "raman_active": true, "kinetic_energy": "O 99%", "motion": "stretches Ta–O"}]}}, "structure": {"cell": {"a": 18.077, "b": 5.511, "c": 5.529}, "sites": [["Li", "8e", 0.237, 0, 0], ["Ca", "4c", 0, 0.2499, 0.25], ["Ta", "8g", 0.1127, 0.7461, 0.25], ["O", "4c", 0, 0.8312, 0.25], ["O", "8e", 0.1198, 0, 0], ["O", "8e", 0.4158, 0, 0], ["O", "8g", 0.2147, 0.6961, 0.25]], "relaxed_in": "r²SCAN", "starting_structure": "a calculated one from the Materials Project"}, "ground_state": {"method": "r²SCAN", "program": "dft", "energy_above_hull_meV_per_atom": 6, "magnetic_order": "none"}, "notes_on_the_results": {"notes": ["The second strongest line, at 616 cm⁻¹, is 95% as strong as the strongest, so a small error could make them change places. No line or strength counts as a value, since the structure is unstable.", "The Born charges, as means over directions and each element's atoms, are 1.12 for Li, 2.35 for Ca, 7.07 for Ta and −2.68 for O. A line's dipole needn't follow from the mean Born charges, since their principal values run from −5.85 to −1.43 for O.", "An imaginary frequency means that in r²SCAN the crystal would distort along that vibration. Moving the atoms along the vibration at 99i cm⁻¹ would lower the space group to Cmc2_1.", "The remaining notes are on the crystal's structure and ground state.", "The crystal lies 6 meV per atom above another structure of this formula, one from the Materials Project in space group Pnma."]}, "run_times": {"this_property": ["r²SCAN DFPT Γ-point phonons, permittivity and Born charges with their ground state (24 atoms, 36 k-points, further k-points of its own for the field's response): 43 s on 16 vCPUs (AMD EPYC)."]}}